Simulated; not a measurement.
{"formula": "LaYSb2O8", "space_group": "I-4", "property": "piezoelectric response", "method": {"name": "r²SCAN, from the Berry phases and stresses of strained cells, the Born charges and the vibrations at Γ, at 0 K", "program": "dft", "known_error": "In our tests of r²SCAN on three crystals like wurtzite, d₃₃ was 2 to 20% from the measured one, and a soft crystal's coefficients, or those whose electrons' and atoms' parts largely cancel, can be much further off."}, "notes": ["The coefficients are the independent ones of one domain, in Voigt's notation, with x along a and y in the plane of a and b. e is for a held strain, and d for a free crystal. Both change sign in the inverted crystal.", "The values leave out spin–orbit coupling.", "The remaining notes are on the crystal's structure and ground state.", "The gap in r²SCAN is typically 20 to 30% too narrow, by our tests."], "structure": {"cell": {"a": 5.32, "c": 11.421}, "sites": [["La", "2a", 0, 0, 0], ["Y", "2c", 0, 0.5, 0.25], ["Sb", "2b", 0, 0, 0.5], ["Sb", "2d", 0, 0.5, 0.75], ["O", "8g", 0.1637, 0.2512, 0.4104], ["O", "8g", 0.1811, 0.7484, 0.8335]], "relaxed_in": "r²SCAN", "starting_structure": "a calculated one from the Alexandria database"}, "values": {"largest_longitudinal_e_C_per_m2": 0.14, "largest_longitudinal_d_pC_per_N": 1.7, "largest_shear_d_pC_per_N": 3.4, "size_of_hydrostatic_d_pC_per_N": 0.0, "largest_longitudinal_g_mV_m_per_N": 9.7, "largest_thickness_coupling_k2_percent": 0.1, "largest_shear_thickness_coupling_k2_percent": 0.2, "largest_clamped_film_e31f_C_per_m2": 0.18, "largest_harvesting_figure_GPa": 0.18, "e_C_per_m2": {"e14": -0.13, "e15": 0.0, "e31": -0.07, "e36": -0.09}, "d_pC_per_N": {"d14": -3.4, "d15": 0.0, "d31": 0.1, "d36": -2.2}, "elastic_constants_GPa": {"C11": 229, "C12": 122, "C13": 78.6, "C33": 189, "C44": 37.6, "C66": 45.6, "C16": 34.8}}, "ground_state": {"method": "r²SCAN", "program": "dft", "energy_above_hull_meV_per_atom": 69, "magnetic_order": "none"}, "notes_on_the_results": {"notes": ["The longitudinal e is largest in size along (x, y, z) = (0.63, 0.52, 0.58), at −0.14 C/m². Of that, 0.00 comes from the electrons with the atoms held, and −0.14 from the atoms' shifts, to which the vibration at 113 cm⁻¹ (70% O, 15% Sb and 14% La, by kinetic energy) gives −0.31.", "A plate's most nearly longitudinal thickness vibration has a coupling k² of up to 0.1%, with the plate's normal along (x, y, z) = (0.54, 0.54, 0.65). Along it, the static permittivity with the cell held is 19.8, and the stiffness against stretching is 183 GPa. A shear thickness vibration's k² is up to 0.2%, with the normal along (x, y, z) = (0.71, 0.71, 0.00). Its motion is along (x, y, z) = (0.00, 0.00, 1.00), with an e of 0.13 C/m² in size and a stiffness at zero field of 37.6 GPa. The static permittivity along that normal is 21.8.", "In a film that its substrate holds in the plane, the transverse coefficient e₃₁,f, which is the charge on its faces for a stretch in the plane, is up to 0.18 C/m² in size, with the film's normal along (x, y, z) = (0.76, 0.46, 0.46). With that normal, e₃₁,f is +0.18 C/m² for a stretch along (x, y, z) = (−0.05, 0.75, −0.66), against +0.10 for one across that. Of the +0.18, −0.01 comes from the electrons with the atoms held, and +0.19 from the atoms' shifts, to which the vibration at 682 cm⁻¹ (87% O and 13% Sb, by kinetic energy) gives +0.18. The harvesting figure e₃₁,f²/ε is up to 0.18 GPa, with the normal along (x, y, z) = (0.74, 0.45, 0.49), where the film's relative permittivity is 20.7.", "In size, the largest longitudinal d is 1.7 pC/N, along (x, y, z) = (0.58, 0.58, 0.58). The largest voltage coefficient g of a plate with electrodes on its faces, which is d over the free crystal's permittivity, both along its normal, is 9.7 mV m/N, along (x, y, z) = (0.56, 0.56, 0.61). The largest shear coefficient of any cut is 3.4 pC/N in size, with the field along a, and the shear in the plane normal to the field. The crystal isn't polar, so an equal pressure on all sides gives no polarisation."]}, "run_times": {"this_property": ["r²SCAN DFPT Γ-point phonons, permittivity and Born charges with their ground state (12 atoms, 75 k-points, further k-points of its own for the field's response): 30 s on 16 vCPUs (Intel Xeon).", "r²SCAN single point with Berry-phase polarisation, 5 runs (12 atoms, 5×5×5 k-mesh): 14 to 30 s each on 4 vCPUs (Intel Xeon), summing to 1.8 min.", "Together these used 15 vCPU-minutes."]}}